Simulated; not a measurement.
{"formula": "AgBi4S7", "space_group": "Cm", "property": "Bader charges", "method": {"name": "r²SCAN+rVV10, with Bader's analysis of the density", "program": "our DFT code", "known_error": "In our tests on over 100 crystals, our DFT code's and VASP's mean charges of an element differed by 0.01 e in the median, and by about 0.3 e at most, in perchlorates, where our DFT code's match a calculation with all the electrons."}, "notes": ["Sites are numbered by element in the order of the structure's list, and are given only where an element's atoms differ by 0.05 e or more.", "A Bader charge is not an oxidation state: in a salt it's usually smaller, and in an alloy it also counts how the atoms share the space.", "Our own script averages the atoms' charges, and gives any maximum of the density on a bond between two like atoms of a non-metal or metalloid to those atoms.", "Electrons between the atoms, as in an electride, count as an atom's unless the density has a maximum there.", "The values leave out spin–orbit coupling."], "structure": {"cell": {"a": 13.027, "b": 3.975, "c": 11.762, "beta": 105.43}, "sites": [["Ag", "2a", 0, 0, 0], ["Bi", "2a", 0.0961, 0, 0.4267], ["Bi", "2a", 0.2437, 0, 0.8641], ["Bi", "2a", 0.4074, 0, 0.5913], ["Bi", "2a", 0.7652, 0, 0.1775], ["S", "2a", 0.06, 0, 0.6441], ["S", "2a", 0.1242, 0, 0.1955], ["S", "2a", 0.3762, 0, 0.075], ["S", "2a", 0.4396, 0, 0.3767], ["S", "2a", 0.6328, 0, 0.96], ["S", "2a", 0.7548, 0, 0.4769], ["S", "2a", 0.8687, 0, 0.8071]], "relaxed_in": "r²SCAN+rVV10", "starting_structure": "a calculated one from the Alexandria database"}, "values": {"mean_charges_e": {"Ag": 0.57, "Bi": 1.36, "S": -0.86}, "charges_of_unlike_sites_e": {"S1": -0.91, "S2": -0.79, "S3": -0.83, "S4": -0.88, "S5": -0.81, "S6": -0.98, "S7": -0.83}, "mean_basin_volumes_Å3": {"Ag": 17.6, "Bi": 22.3, "S": 26.7}}, "ground_state": {"method": "r²SCAN+rVV10", "program": "our DFT code", "energy_above_hull_meV_per_atom": 46, "magnetic_order": "none"}, "notes_on_the_results": {"notes": ["The remaining notes are on the crystal's structure and ground state.", "The ground state's Fermi level lies about 0.4 eV below a gap of about 0.9 eV, with 1 hole between them for every 12 atoms."]}, "run_times": {"this_property": ["Our DFT code, r²SCAN+rVV10 single point with Bader charges (12 atoms, 400 k-points): 28 s on 16 vCPUs (AMD EPYC)."]}}